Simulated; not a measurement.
{"material": "NiAl on GaSb(001)", "family": "semiconductors under one contact", "design": {"semiconductor": "GaSb", "face": "(001)", "contact": "NiAl"}, "name": "NiAl on GaSb(001)", "semiconductor": "GaSb", "semiconductor_face": "(001)", "contact": "NiAl", "contact_structure": "CsCl type", "contact_space_group": "Pm-3m", "spin": "none, so any magnetic order is left out", "terminating_element": null, "segregated_element": null, "method": "Periodic cells of alternating semiconductor and contact, each with two interfaces and its own orientation of the contact, which takes the strain. The learned potential PET-MAD chose each cell's endings and arrangement. Our DFT code then relaxed all but the semiconductor's middle in r²SCAN (PAW, 480 eV). A barrier joins r²SCAN's Fermi level to the bulk's HSE06 band edges through the electrostatic potential in that middle, with spin–orbit coupling in the valence edge. It and the interface energy are means of the cell's two interfaces. The interface energy is against the bulk semiconductor and the strained contact, whose strain energy is the learned potential's, at the chemical potentials given, which are in the middle of any range that is left free, and against the pure element for any added atoms. That with no reservoir has each cell at the potentials that favour it least, of those that the two crystals allow. A relaxation has settled once its forces are under 0.12 eV/Å and the next step promises under 0.03 eV, or once they are under 0.35 eV/Å and two steps have gained under 0.03 eV.", "check_against_measurements": {"summary": "The calculated electron barriers were compared with 84 published values, for cleanly laid metals and a few silicides on 16 semiconductors, and their difference between two semiconductors under one contact was 0.42 eV off (root mean square), or 0.38 eV without two partly finished cases. Diamond, SiC, GaN and ZnO were then set aside, as their barriers had been 0.6 to 1.2 eV off in separate checks of changing the contact, and on the other eleven it was 0.30 eV off, against 0.58 eV for predicting none, with barriers that were 0.16 eV too low on average, and nearly 0.4 eV on ZnS, ZnTe and CdTe. The difference between two contacts on one III–V crystal was worse than predicting none, and so was that between two nitrides or other such compounds on Si or Ge. On Ge, counting a later comparison, six of the seven contacts that were calculated under 0.35 eV measure 0.49 to 0.60. The ordered alloys, InAs, GaSb, AlSb, AlP, BP, BAs, BeTe, CdSe, the polar faces of CdS, compound contacts on any of these but Si and Ge, hole barriers, interface energies and the effect of changing the face are unchecked.", "properties": {"electron barrier": {"bar": "missed, with an error in a change of 0.42 eV, against a bar of 0.40 and 1.50 for predicting no change, once two partly finished cases are counted", "least_change_taken_as_resolved": "0.45 eV"}}, "failed": {"a barrier's change between two contacts on one III–V crystal": "an error in a change of 0.22 eV, against a bar of 0.40 and 0.17 for predicting no change", "a barrier's change between two nitrides or other such compounds on Si or Ge": "an error in a change of 0.36 eV, against a bar of 0.40 and 0.26 for predicting no change"}}, "notes": ["every interface is clean and at 0 K; the search lets the outer 3 to 4 Å of each crystal mix, which for a reactive metal can take up most or all of the contact, as that may be only 11 Å thick", "the search is short and can miss the lowest arrangement, and the barriers have no image lowering or band bending", "the k-mesh is shifted to leave out the zone's centre, so states at a band's very edge aren't sampled; a negative barrier means that the Fermi level lies in the band, and its size is rough", "VASP supplied the band edges' small steps from the k-mesh to the true extrema, and the spin–orbit shift"], "electron_barrier_eV": 0.39, "hole_barrier_eV": 0.15, "hse06_band_gap_eV": 0.54, "interface_energy_J_per_m2": 1.39, "interface_energy_with_no_reservoir_J_per_m2": 1.6, "values_are": "means over the cells", "cells_without_a_result": 0, "barrier_standard_error_eV": 0.1, "barrier_standard_error_is": "from the 0.14 eV by which such a contact's cells usually scatter", "chemical_potentials_against_the_elements_eV": {"Ga": -0.23, "Sb": -0.23, "Ni": -0.68, "Al": -0.68}, "cells": [{"contact_face": "(100)", "contact_strains_percent": [1.0, 1.0], "area_angstrom2": 75.2, "formula": "Al36Ga35Ni38Sb32", "electron_barrier_eV": 0.38, "hole_barrier_eV": 0.16, "interface_energy_J_per_m2": 1.34, "rough_electron_barriers_at_the_semiconductors_upper_and_lower_faces_from_the_field_in_its_middle_eV": [0.51, 0.25], "k_mesh": [4, 4, 1], "largest_force_eV_per_angstrom": 0.07, "relaxation_settled": true, "thickest_mixed_layer_angstrom": 0.0, "contact_atoms": 74, "contact_atoms_over_3.6_angstrom_from_the_semiconductors": 46, "structure_from_the_learned_potential": {"lattice_angstrom": [[8.672, 0.0, 0.0], [0.0, 8.672, 0.0], [-2.351, -4.379, 36.871]], "species": ["Ni", "Ni", "Ni", "Ni", "Ni", "Ni", "Ni", "Ni", "Ni", "Al", "Al", "Al", "Al", "Al", "Al", "Al", "Al", "Al", "Ni", "Ni", "Ni", "Ni", "Ni", "Ga", "Ga", "Ga", "Sb", "Sb", "Sb", "Sb", "Ga", "Ga", "Ga", "Ga", "Sb", "Sb", "Sb", "Sb", "Ga", "Ga", "Ga", "Ga", "Sb", "Sb", "Sb", "Sb", "Ga", "Ga", "Ga", "Ga", "Sb", "Sb", "Sb", "Sb", "Ga", "Ga", "Ga", "Ga", "Sb", "Sb", "Sb", "Sb", "Ga", "Ga", "Ga", "Ga", "Sb", "Sb", "Sb", "Sb", "Ga", "Ga", "Ga", "Ga", "Sb", "Sb", "Sb", "Sb", "Ga", "Ga", "Ga", "Ga", "Ga", "Sb", "Ga", "Sb", "Ga", "Sb", "Sb", "Ga", "Ni", "Ni", "Ni", "Ni", "Ni", "Ni", "Al", "Al", "Al", "Al", "Al", "Al", "Al", "Al", "Al", "Ni", "Ni", "Ni", "Ni", "Ni", "Ni", "Ni", "Ni", "Ni", "Al", "Al", "Al", "Al", "Al", "Al", "Al", "Al", "Al", "Ni", "Ni", "Ni", "Ni", "Ni", "Ni", "Ni", "Ni", "Ni", "Al", "Al", "Al", "Al", "Al", "Al", "Al", "Al", "Al"], "cartesian_positions_angstrom": [[6.994, 0.625, -14.831], [1.245, 0.651, -14.782], [1.282, 3.562, -14.77], [4.14, 6.382, -14.75], [1.271, 6.41, -14.734], [7.005, 6.451, -14.72], [4.174, 0.643, -14.712], [7.037, 3.528, -14.713], [4.089, 3.596, -14.681], [8.402, 2.003, -13.406], [8.45, 7.876, -13.369], [2.752, 7.82, -13.361], [2.692, 2.134, -13.332], [5.574, 4.997, -13.319], [5.556, 2.106, -13.305], [5.589, 7.877, -13.286], [8.563, 4.993, -13.274], [2.666, 5.022, -13.272], [1.321, 0.631, -12.113], [7.09, 3.585, -12.064], [4.064, 0.633, -11.994], [7.051, 6.37, -11.941], [1.269, 6.589, -11.877], [0.66, 2.702, -11.168], [8.094, 8.367, -10.797], [5.498, 7.669, -10.624], [5.958, 1.822, -10.583], [2.047, 4.776, -10.197], [2.456, 8.249, -10.198], [6.522, 4.859, -9.984], [4.248, 4.337, -8.598], [4.594, 8.456, -8.414], [0.012, 4.532, -8.417], [0.122, 8.722, -8.472], [4.319, 6.376, -6.842], [4.33, 2.114, -7.03], [0.015, 6.634, -6.843], [0.014, 2.25, -6.973], [6.504, 2.168, -5.366], [6.504, 6.504, -5.366], [2.168, 2.168, -5.366], [2.168, 6.504, -5.366], [6.504, 4.336, -3.833], [6.504, 8.672, -3.833], [2.168, 4.336, -3.833], [2.168, 8.672, -3.833], [0.0, 0.0, -2.3], [0.0, 4.336, -2.3], [4.336, 0.0, -2.3], [4.336, 4.336, -2.3], [0.0, 2.168, -0.766], [0.0, 6.504, -0.766], [4.336, 2.168, -0.766], [4.336, 6.504, -0.766], [2.168, 6.504, 0.766], [2.168, 2.168, 0.766], [6.504, 6.504, 0.766], [6.504, 2.168, 0.766], [2.168, 8.672, 2.3], [2.168, 4.336, 2.3], [6.504, 8.672, 2.3], [6.504, 4.336, 2.3], [4.336, 4.336, 3.833], [4.336, 0.0, 3.833], [0.0, 4.336, 3.833], [0.0, 0.0, 3.833], [4.336, 6.504, 5.366], [4.336, 2.168, 5.366], [0.0, 6.504, 5.366], [0.0, 2.168, 5.366], [6.561, 2.155, 6.963], [6.47, 6.491, 6.941], [2.115, 2.202, 6.886], [2.201, 6.514, 6.862], [2.21, 4.386, 8.4], [2.184, 8.671, 8.389], [6.478, 4.349, 8.532], [6.558, 8.622, 8.56], [4.331, 0.98, 9.614], [4.284, 3.469, 9.871], [0.067, 4.729, 9.898], [0.128, 7.985, 9.95], [0.256, 6.399, 12.094], [3.212, 6.371, 12.091], [0.421, 3.616, 12.11], [3.376, 0.618, 12.121], [3.311, 3.582, 12.231], [8.563, 0.834, 12.236], [6.251, 3.24, 12.272], [6.036, 6.317, 12.395], [1.826, 2.104, 13.58], [1.727, 4.901, 13.685], [7.625, 4.996, 13.694], [7.511, 7.72, 13.7], [4.727, 7.876, 13.759], [4.599, 2.037, 13.798], [3.244, 6.386, 15.004], [6.178, 0.641, 15.009], [0.356, 0.579, 15.021], [0.307, 3.458, 15.036], [6.111, 3.522, 15.053], [0.374, 6.422, 15.057], [3.242, 3.536, 15.073], [3.191, 0.575, 15.099], [6.094, 6.357, 15.129], [1.745, 2.025, 16.44], [1.813, 4.976, 16.437], [4.703, 2.07, 16.461], [7.596, 7.864, 16.469], [7.556, 4.908, 16.474], [4.646, 7.81, 16.481], [7.578, 2.045, 16.494], [1.784, 7.829, 16.498], [4.664, 4.943, 16.54], [3.225, 6.39, 17.905], [3.214, 3.484, 17.88], [3.233, 0.615, 17.887], [0.336, 6.379, 17.884], [0.355, 3.502, 17.88], [0.343, 0.607, 17.895], [6.132, 6.393, 17.894], [6.125, 3.493, 17.902], [6.117, 0.6, 17.878], [1.782, 4.941, 19.306], [1.788, 2.049, 19.298], [1.785, 7.832, 19.305], [7.58, 4.938, 19.304], [7.566, 2.049, 19.298], [7.567, 7.834, 19.291], [4.666, 4.938, 19.301], [4.676, 2.039, 19.288], [4.677, 7.841, 19.307], [3.216, 6.408, 20.725], [3.216, 3.477, 20.702], [3.24, 0.596, 20.718], [0.354, 6.386, 20.718], [0.352, 3.494, 20.714], [0.339, 0.61, 20.696], [6.125, 6.394, 20.696], [6.125, 3.482, 20.705], [6.116, 0.61, 20.73]]}, "structure_relaxed_in_r2scan": {"lattice_angstrom": [[8.672, 0.0, 0.0], [0.0, 8.672, 0.0], [-2.348, -4.381, 36.907]], "species": ["Ni", "Ni", "Ni", "Ni", "Ni", "Ni", "Ni", "Ni", "Ni", "Al", "Al", "Al", "Al", "Al", "Al", "Al", "Al", "Al", "Ni", "Ni", "Ni", "Ni", "Ni", "Ga", "Ga", "Ga", "Sb", "Sb", "Sb", "Sb", "Ga", "Ga", "Ga", "Ga", "Sb", "Sb", "Sb", "Sb", "Ga", "Ga", "Ga", "Ga", "Sb", "Sb", "Sb", "Sb", "Ga", "Ga", "Ga", "Ga", "Sb", "Sb", "Sb", "Sb", "Ga", "Ga", "Ga", "Ga", "Sb", "Sb", "Sb", "Sb", "Ga", "Ga", "Ga", "Ga", "Sb", "Sb", "Sb", "Sb", "Ga", "Ga", "Ga", "Ga", "Sb", "Sb", "Sb", "Sb", "Ga", "Ga", "Ga", "Ga", "Ga", "Sb", "Ga", "Sb", "Ga", "Sb", "Sb", "Ga", "Ni", "Ni", "Ni", "Ni", "Ni", "Ni", "Al", "Al", "Al", "Al", "Al", "Al", "Al", "Al", "Al", "Ni", "Ni", "Ni", "Ni", "Ni", "Ni", "Ni", "Ni", "Ni", "Al", "Al", "Al", "Al", "Al", "Al", "Al", "Al", "Al", "Ni", "Ni", "Ni", "Ni", "Ni", "Ni", "Ni", "Ni", "Ni", "Al", "Al", "Al", "Al", "Al", "Al", "Al", "Al", "Al"], "cartesian_positions_angstrom": [[6.984, 0.631, -14.852], [1.268, 0.651, -14.781], [1.279, 3.573, -14.772], [4.153, 6.396, -14.752], [1.26, 6.426, -14.743], [7.012, 6.446, -14.724], [4.171, 0.646, -14.723], [7.04, 3.558, -14.746], [4.109, 3.601, -14.717], [8.4, 2.022, -13.45], [8.447, 7.887, -13.4], [2.758, 7.822, -13.382], [2.707, 2.15, -13.367], [5.579, 4.999, -13.346], [5.577, 2.119, -13.36], [5.582, 7.873, -13.318], [8.554, 4.999, -13.299], [2.679, 5.024, -13.308], [1.314, 0.641, -12.14], [7.096, 3.596, -12.058], [4.067, 0.653, -12.019], [7.048, 6.403, -11.949], [1.28, 6.6, -11.888], [0.651, 2.733, -11.216], [8.246, 8.242, -10.795], [5.583, 7.806, -10.596], [5.752, 1.999, -10.623], [2.063, 4.771, -10.233], [2.517, 8.242, -10.26], [6.564, 4.917, -9.994], [4.268, 4.292, -8.643], [4.652, 8.415, -8.347], [0.047, 4.536, -8.438], [0.064, 8.713, -8.454], [4.311, 6.314, -6.836], [4.327, 2.096, -7.01], [0.01, 6.609, -6.837], [0.013, 2.26, -6.977], [6.504, 2.168, -5.366], [6.504, 6.504, -5.366], [2.168, 2.168, -5.366], [2.168, 6.504, -5.366], [6.504, 4.336, -3.833], [6.504, 8.672, -3.833], [2.168, 4.336, -3.833], [2.168, 8.672, -3.833], [0.0, 0.0, -2.3], [0.0, 4.336, -2.3], [4.336, 0.0, -2.3], [4.336, 4.336, -2.3], [0.0, 2.168, -0.766], [0.0, 6.504, -0.766], [4.336, 2.168, -0.766], [4.336, 6.504, -0.766], [2.168, 6.504, 0.766], [2.168, 2.168, 0.766], [6.504, 6.504, 0.766], [6.504, 2.168, 0.766], [2.168, 8.672, 2.3], [2.168, 4.336, 2.3], [6.504, 8.672, 2.3], [6.504, 4.336, 2.3], [4.336, 4.336, 3.833], [4.336, 0.0, 3.833], [0.0, 4.336, 3.833], [0.0, 0.0, 3.833], [4.336, 6.504, 5.366], [4.336, 2.168, 5.366], [0.0, 6.504, 5.366], [0.0, 2.168, 5.366], [6.562, 2.15, 6.973], [6.474, 6.491, 6.935], [2.109, 2.187, 6.868], [2.191, 6.524, 6.828], [2.175, 4.387, 8.344], [2.172, 8.652, 8.368], [6.441, 4.35, 8.529], [6.562, 8.605, 8.564], [4.316, 0.987, 9.555], [4.199, 3.477, 9.827], [0.053, 4.573, 9.889], [0.142, 7.965, 9.958], [0.238, 6.388, 12.106], [3.227, 6.368, 12.102], [0.389, 3.59, 12.147], [3.421, 0.618, 12.116], [3.285, 3.552, 12.204], [8.682, 0.794, 12.249], [6.203, 3.363, 12.304], [6.026, 6.296, 12.467], [1.866, 2.099, 13.592], [1.737, 4.905, 13.671], [7.657, 5.004, 13.724], [7.548, 7.734, 13.708], [4.727, 7.878, 13.769], [4.588, 2.052, 13.812], [3.259, 6.381, 15.043], [6.175, 0.649, 15.046], [0.351, 0.595, 15.059], [0.326, 3.468, 15.078], [6.125, 3.524, 15.094], [0.39, 6.43, 15.092], [3.254, 3.547, 15.113], [3.21, 0.579, 15.129], [6.109, 6.373, 15.172], [1.76, 2.038, 16.436], [1.806, 4.976, 16.445], [4.708, 2.067, 16.478], [7.599, 7.865, 16.477], [7.582, 4.926, 16.49], [4.659, 7.825, 16.505], [7.587, 2.054, 16.512], [1.796, 7.834, 16.508], [4.671, 4.95, 16.569], [3.229, 6.393, 17.918], [3.215, 3.484, 17.902], [3.239, 0.629, 17.908], [0.34, 6.381, 17.909], [0.368, 3.513, 17.903], [0.355, 0.615, 17.905], [6.147, 6.398, 17.919], [6.136, 3.504, 17.914], [6.124, 0.601, 17.9], [1.798, 4.947, 19.325], [1.787, 2.05, 19.304], [1.79, 7.847, 19.308], [7.584, 4.94, 19.34], [7.578, 2.054, 19.313], [7.58, 7.847, 19.308], [4.67, 4.94, 19.325], [4.688, 2.053, 19.298], [4.682, 7.844, 19.323], [3.214, 6.42, 20.74], [3.215, 3.47, 20.722], [3.242, 0.614, 20.727], [0.363, 6.393, 20.731], [0.367, 3.494, 20.732], [0.351, 0.621, 20.723], [6.136, 6.403, 20.716], [6.13, 3.484, 20.728], [6.123, 0.617, 20.744]]}}, {"contact_face": "(100)", "contact_strains_percent": [-4.2, -4.2], "area_angstrom2": 37.6, "formula": "Al25Ga16Ni26Sb15", "electron_barrier_eV": 0.4, "hole_barrier_eV": 0.13, "interface_energy_J_per_m2": 1.44, "k_mesh": [4, 4, 1], "largest_force_eV_per_angstrom": 0.066, "relaxation_settled": true, "thickest_mixed_layer_angstrom": 0.0, "contact_atoms": 51, "contact_atoms_over_3.6_angstrom_from_the_semiconductors": 37, "structure_from_the_learned_potential": {"lattice_angstrom": [[4.336, 4.336, 0.0], [-4.336, 4.336, 0.0], [-0.547, 2.796, 38.896]], "species": ["Al", "Al", "Al", "Al", "Al", "Ni", "Ni", "Ni", "Ni", "Ni", "Al", "Al", "Al", "Al", "Al", "Ni", "Ga", "Sb", "Sb", "Ga", "Ga", "Sb", "Sb", "Ga", "Ga", "Sb", "Sb", "Ga", "Ga", "Sb", "Sb", "Ga", "Ga", "Sb", "Sb", "Ga", "Ga", "Sb", "Sb", "Ga", "Ga", "Sb", "Sb", "Ga", "Sb", "Ga", "Ga", "Ni", "Ni", "Ni", "Ni", "Ni", "Al", "Al", "Al", "Al", "Al", "Ni", "Ni", "Ni", "Ni", "Ni", "Al", "Al", "Al", "Al", "Al", "Ni", "Ni", "Ni", "Ni", "Ni", "Al", "Al", "Al", "Al", "Al", "Ni", "Ni", "Ni", "Ni", "Ni"], "cartesian_positions_angstrom": [[-1.999, 4.662, -15.986], [1.466, 6.38, -15.977], [0.619, 3.776, -15.982], [-1.116, 7.231, -15.971], [-0.24, 1.183, -15.974], [-1.143, 2.959, -14.512], [2.364, 4.643, -14.488], [1.501, 2.037, -14.423], [0.605, 8.087, -14.392], [-0.257, 5.493, -14.37], [-0.256, 1.183, -13.039], [0.608, 3.778, -12.986], [1.516, 6.354, -12.991], [-1.125, 7.249, -12.912], [-2.018, 4.637, -12.872], [1.398, 2.127, -11.512], [-1.125, 2.238, -10.903], [2.109, 4.159, -10.086], [-2.162, 4.544, -9.962], [4.283, 4.259, -8.487], [0.032, 4.413, -8.424], [-0.022, 2.156, -6.957], [0.017, 6.52, -6.859], [-2.168, 2.168, -5.366], [2.168, 2.168, -5.366], [-2.168, 4.336, -3.833], [2.168, 4.336, -3.833], [0.0, 0.0, -2.3], [0.0, 4.336, -2.3], [0.0, 2.168, -0.766], [0.0, 6.504, -0.766], [-2.168, 2.168, 0.766], [2.168, 2.168, 0.766], [-2.168, 4.336, 2.3], [2.168, 4.336, 2.3], [0.0, 0.0, 3.833], [0.0, 4.336, 3.833], [0.0, 2.168, 5.366], [0.0, 6.504, 5.366], [-2.222, 2.094, 6.915], [2.213, 2.086, 6.913], [2.206, 4.283, 8.458], [-2.054, 4.27, 8.474], [0.11, 3.694, 10.151], [-0.155, 6.613, 10.552], [-3.238, 4.96, 10.772], [2.704, 5.583, 10.793], [0.065, 2.3, 12.118], [-2.56, 3.083, 12.264], [0.892, 4.841, 12.263], [3.568, 3.966, 12.36], [-1.658, 5.721, 12.391], [1.777, 3.12, 13.755], [-0.812, 3.952, 13.765], [2.675, 5.718, 13.772], [-3.405, 4.861, 13.79], [0.089, 6.568, 13.832], [3.536, 3.987, 15.287], [-1.68, 5.713, 15.29], [0.932, 4.827, 15.308], [0.063, 2.251, 15.329], [-2.523, 3.099, 15.322], [0.062, 6.577, 16.825], [-0.801, 3.982, 16.834], [2.666, 5.703, 16.834], [1.807, 3.108, 16.832], [-3.403, 4.842, 16.827], [-1.668, 5.71, 18.354], [-2.537, 3.11, 18.344], [0.932, 4.844, 18.358], [0.066, 2.238, 18.353], [3.538, 3.973, 18.358], [0.069, 6.578, 19.881], [-0.807, 3.974, 19.88], [2.668, 5.714, 19.876], [1.8, 3.104, 19.876], [-3.398, 4.84, 19.882], [-1.668, 5.715, 21.412], [-2.532, 3.105, 21.428], [0.934, 4.836, 21.382], [0.062, 2.237, 21.4], [3.536, 3.978, 21.392]]}, "structure_relaxed_in_r2scan": {"lattice_angstrom": [[4.336, 4.336, 0.0], [-4.336, 4.336, 0.0], [-0.548, 2.811, 38.899]], "species": ["Al", "Al", "Al", "Al", "Al", "Ni", "Ni", "Ni", "Ni", "Ni", "Al", "Al", "Al", "Al", "Al", "Ni", "Ga", "Sb", "Sb", "Ga", "Ga", "Sb", "Sb", "Ga", "Ga", "Sb", "Sb", "Ga", "Ga", "Sb", "Sb", "Ga", "Ga", "Sb", "Sb", "Ga", "Ga", "Sb", "Sb", "Ga", "Ga", "Sb", "Sb", "Ga", "Sb", "Ga", "Ga", "Ni", "Ni", "Ni", "Ni", "Ni", "Al", "Al", "Al", "Al", "Al", "Ni", "Ni", "Ni", "Ni", "Ni", "Al", "Al", "Al", "Al", "Al", "Ni", "Ni", "Ni", "Ni", "Ni", "Al", "Al", "Al", "Al", "Al", "Ni", "Ni", "Ni", "Ni", "Ni"], "cartesian_positions_angstrom": [[-1.99, 4.652, -15.962], [1.472, 6.375, -15.959], [0.618, 3.766, -15.962], [-1.109, 7.217, -15.95], [-0.226, 1.167, -15.953], [-1.131, 2.951, -14.462], [2.369, 4.637, -14.47], [1.505, 2.026, -14.372], [0.619, 8.071, -14.353], [-0.255, 5.484, -14.326], [-0.247, 1.163, -13.012], [0.629, 3.777, -12.955], [1.519, 6.34, -12.953], [-1.12, 7.243, -12.894], [-2.002, 4.626, -12.835], [1.415, 2.131, -11.474], [-1.023, 2.302, -10.879], [2.065, 4.216, -10.114], [-2.191, 4.547, -9.938], [4.246, 4.27, -8.485], [0.014, 4.416, -8.411], [-0.022, 2.163, -6.956], [0.008, 6.53, -6.854], [-2.168, 2.168, -5.366], [2.168, 2.168, -5.366], [-2.168, 4.336, -3.833], [2.168, 4.336, -3.833], [0.0, 0.0, -2.3], [0.0, 4.336, -2.3], [0.0, 2.168, -0.766], [0.0, 6.504, -0.766], [-2.168, 2.168, 0.766], [2.168, 2.168, 0.766], [-2.168, 4.336, 2.3], [2.168, 4.336, 2.3], [0.0, 0.0, 3.833], [0.0, 4.336, 3.833], [0.0, 2.168, 5.366], [0.0, 6.504, 5.366], [-2.223, 2.09, 6.906], [2.217, 2.089, 6.904], [2.154, 4.276, 8.466], [-2.086, 4.267, 8.48], [0.056, 3.675, 10.114], [-0.139, 6.614, 10.52], [-3.227, 4.955, 10.782], [2.715, 5.601, 10.775], [0.08, 2.32, 12.085], [-2.558, 3.07, 12.237], [0.883, 4.84, 12.211], [3.593, 3.977, 12.338], [-1.645, 5.724, 12.374], [1.783, 3.128, 13.743], [-0.808, 3.949, 13.769], [2.685, 5.717, 13.76], [-3.392, 4.859, 13.789], [0.1, 6.57, 13.809], [3.54, 3.99, 15.259], [-1.665, 5.721, 15.253], [0.938, 4.827, 15.292], [0.073, 2.25, 15.339], [-2.521, 3.094, 15.319], [0.061, 6.581, 16.819], [-0.798, 3.99, 16.823], [2.673, 5.696, 16.826], [1.818, 3.11, 16.826], [-3.393, 4.843, 16.817], [-1.663, 5.711, 18.373], [-2.531, 3.108, 18.331], [0.935, 4.847, 18.368], [0.072, 2.242, 18.356], [3.543, 3.976, 18.378], [0.082, 6.581, 19.88], [-0.805, 3.973, 19.879], [2.666, 5.722, 19.877], [1.805, 3.109, 19.875], [-3.389, 4.836, 19.878], [-1.662, 5.718, 21.408], [-2.526, 3.111, 21.449], [0.938, 4.84, 21.384], [0.068, 2.238, 21.387], [3.541, 3.98, 21.375]]}}], "notes_on_the_results": {"notes": ["the search could add or remove atoms at the chemical potentials given, as if from a reservoir, and the interface energy includes what that gained; had the two crystals been their only source, with pure elements left over, the same cells would give 1.60 J/m², or less if those elements reacted in turn", "the calculated gap is 0.2 to 0.4 eV narrower than the measured one"]}, "run_times": ["structure search with the learned potential PET-MAD, 2 runs (82 to 141 atoms): 613 to 1,150 s each on 16 vCPUs (AMD EPYC).", "r²SCAN relaxation in our DFT code, 2 runs (82 to 141 atoms): 58 to 180 s each on 16 vCPUs (AMD EPYC).", "r²SCAN single point in our DFT code (141 atoms): 1,733 s on 16 vCPUs (Intel Xeon).", "r²SCAN single point in our DFT code (82 atoms): 66 s on 16 vCPUs (AMD EPYC)."]}